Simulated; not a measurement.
{"formula": "YPdAgSi2", "space_group": "I-4m2", "property": "electric field gradients and quadrupole couplings", "method": {"name": "r²SCAN", "program": "our DFT code", "known_error": "In our tests on 74 crystals, 83 quadrupole couplings of various elements lay typically 10% from the measured ones, and within 25% four times in five, though small ones can be far off."}, "notes": ["The gradients are for atoms at rest. Vzz is the tensor's principal value of largest size. A coupling is the size of eQVzz/h, for the isotope's tabulated quadrupole moment Q (Stone, IAEA, INDC(NDS)-0833, 2021).", "The gradient at Pd is what is left of large parts that cancel. In our repeats of gradients over 0.3 × 10²¹ V/m² that passed our other checks, our DFT code's and VASP's sizes differed by over a quarter at 3 of 36 sites of Pd and 12 of 55 of Pt."], "caution": "Some of these results are doubtful; see the notes after them.", "values": {"sites": {"Y": {"Vzz_1e21_V_per_m2": 1.43, "asymmetry": 0.0}, "Pd": {"Vzz_1e21_V_per_m2": -1.07, "asymmetry": 0.0, "Vzz_axis": "along c", "isotope": "105Pd", "quadrupole_coupling_size_MHz": 17.0, "highest_NQR_line_MHz": 5.11}, "Ag": {"Vzz_1e21_V_per_m2": null}, "Si": {"Vzz_1e21_V_per_m2": -0.15, "asymmetry": 0.69}}}, "structure": {"cell": {"a": 4.12, "c": 10.359}, "sites": [["Y", "2a", 0, 0, 0], ["Pd", "2c", 0, 0.5, 0.25], ["Ag", "2d", 0, 0.5, 0.75], ["Si", "4e", 0, 0, 0.3891]], "relaxed_in": "r²SCAN", "starting_structure": "a calculated one from the Open Quantum Materials Database"}, "ground_state": {"method": "r²SCAN", "program": "our DFT code", "energy_above_hull_meV_per_atom": 22, "magnetic_order": "none"}, "repeats": [{"of": "a calculation of field gradients", "report": ["Where the record gives no value, any figure that this repeat has for it isn't a value either.", "Electric field gradients at Pd, by VASP in r²SCAN, for the crystal at rest. Vzz is the tensor's principal value of largest size, in 10²¹ V/m², and η its asymmetry. C_Q is the size of eQVzz/h, for ¹⁰⁵Pd, which has spin 5/2 and Q = +660 mb. Every atom is held where it was in our DFT code's calculation of the field gradients.", "Pd: Vzz = −1.59 along c and η = 0, so ¹⁰⁵Pd has C_Q = 25.4 MHz and its highest NQR line at 7.61 MHz. A coarser mesh of k-points changes it by 7%.", "Vzz at other sites: Y +1.28, Ag −0.16, Si +0.11. Vzz at Ag is unsure, since it changes much with the k-points.", "In our tests in r²SCAN, gradients of over 10²¹ V/m² differed between the two codes by 2.5% in the median, and by 14% or more at one site in ten.", "The number of sites follows from the structure, which the repeat holds, so it isn't checked."]}], "notes_on_the_results": {"notes": ["In 10²¹ V/m², Vzz comes out as +0.09 (asymmetry 0.00) at Ag. That isn't given as a value, since it changes much with the k-points.", "At Pd, a coarser mesh of k-points changes the gradient by 11%.", "By Löwdin's projections, Pd's d orbitals hold 9.33 electrons, and dxy + dx²−y² − (dxz + dyz)/2 − dz² is +0.05, with z along the axis of Vzz. These counts move charge from anions to cations, so they compare only between sites with like neighbours, and to about 0.03 electron. A positive imbalance makes Vzz more positive, but uneven p orbitals, which aren't counted, often outweigh it.", "At Y and Si, a coarser mesh of k-points may change the gradient by up to a quarter, or by 0.04 × 10²¹ V/m² where it is small."]}, "run_times": {"this_property": ["Our DFT code, r²SCAN single point with electric field gradients, 2 runs (5 atoms): 18 s (2,048 k-points) and 29 s (4,608 k-points) on 4 vCPUs (AMD EPYC).", "Our DFT code, r²SCAN single point (5 atoms, 972 k-points): 20 s on 4 vCPUs (AMD EPYC).", "Together these used 4.5 vCPU-minutes."]}}